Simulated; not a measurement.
{"material": "amorphous Si₀.₈Be₀.₂O₁.₈ on Si", "family": "amorphous insulators on silicon, germanium and other cubic channels", "design": {"channel": "Si", "host": "Si", "guest": "Be", "share": 0.2, "nitrogen": 0}, "what": "band alignment of amorphous Si₀.₈Be₀.₂O₁.₈ and Si(001), as the mean of 10 stacks", "method": "A stack is periodic, with two abrupt interfaces on Si(001), and has no native oxide, interlayer, hydrogen or fixed charge. The insulator has just enough extra anions to take the electrons of the faces' cut bonds. The insulator was melted and quenched between the faces by the learned potential PET-MAD, with every mass set to 25 u, under restraints that keep the channel whole, its back bonds free of anions, the anions apart and the film unpolarised. Then r²SCAN relaxed it for up to about eight steps at one k-point, with the channel's inner planes held, and lined up the two sides by the potentials at their atoms. The insulator's edges are medians over 6 cells of the glass alone, which PET-MAD quenched and r²SCAN relaxed. They are from PBE0 with 1/ε∞ of exact exchange, in one snapshot of PET-MAD's zero-point and 300 K vibrations. The channel's edges are HSE06's at r²SCAN's lattice, with the valence edge raised as spin–orbit coupling raises r²SCAN's. The code is our DFT code, but for the channel's lattice and spin–orbit shift and the glass's ε∞, which are VASP's. The optical permittivity is from r²SCAN in VASP.", "check_against_measurements": {"summary": "This method failed its check, against internal photoemission from one group on 12 channels and photoemission from seven groups on silicon. Between channels, a change in the insulator's conduction edge over the channel's valence edge was 0.68 eV off (root mean square), where 0.5 was allowed and predicting no change gives 0.70. A change of insulator was 0.69 eV off for electrons, against 0.64, and 0.87 for holes, against 0.92. Without silica, both were about twice as far off as predicting no change. Against internal photoemission, the conduction edges of insulators other than silica lay 0.5 eV too low on silicon, on average, and 0.5 eV too high on germanium. Barriers for holes were 0.7 eV too high on average, and Al₂O₃'s and HfO₂'s on silicon 0.9 to 2.3 eV too high. Nine of the alloy channels weren't compared, SiGe among them. The channel's gap, which the barrier for electrons subtracts, is unchecked, as are the density, the permittivity and the bonds.", "properties": {}}, "caveats": ["The potential feels no long-range field, and it sets where the ions near the interface end up, and so the interface's dipole. Melting eight pairs again in r²SCAN moved their mean barriers by up to 0.7 eV, and the standard errors leave that out.", "A stack has a gap if r²SCAN gives it over 0.3 eV at its one k-point. The others are averaged in, and the mean is unsound if they are the majority.", "By our own rule, a cell is partly crystallised if its cations' strongest Bragg peak is over half a perfect crystal's. Glassy ones have 0.15 to 0.4 of it, and some lie between.", "The hybrid's gaps of these glasses can miss those of real films by about 2 eV either way. Silica's is 9.9 eV against a measured 8.9 (Afanas'ev and Stesmans, 2000)."], "against_photoemission": "This very pair wasn't compared. In the check's SiO₂ on Si, the insulator's conduction edge over the channel's valence edge is 0.11 eV below the median of 3 series of measurements (whose values span 0.2 eV), and the barrier for holes is 1.13 eV above the median of 5 series of measurements (whose values span 0.5 eV). This design may miss by another amount.", "percent_of_stacks_with_a_gap": 80.0, "channel_gap_ev": 1.117, "values": {"electron_barrier_ev": 3.11, "hole_barrier_ev": 5.065, "insulator_gap_ev": 9.292, "density_g_cm3": 2.295, "optical_permittivity": 2.217}, "standard_errors_of_sampling": {"electron_barrier_ev": 0.243, "hole_barrier_ev": 0.244, "insulator_gap_ev": 0.07, "density_g_cm3": 0.032, "optical_permittivity": 0.019}, "standard_deviation_between_stacks_ev": 0.754, "with_the_glass_edges_from": {"r2scan": {"electron_barrier_ev": 2.04, "hole_barrier_ev": 2.475}, "hse06": {"electron_barrier_ev": 2.275, "hole_barrier_ev": 3.345}, "dielectric_dependent_pbe0_at_rest": {"electron_barrier_ev": 3.331, "hole_barrier_ev": 5.165}}, "partly_crystallised_but_counted_with_the_rest": {"stacks": "0 of 10", "cells_of_the_glass": "0 of 6"}, "definitions": "The barrier for holes is the channel's valence edge less the insulator's, and that for electrons is the insulator's conduction edge less the channel's. By our own rule, the glass's valence edge passes over one filled level for every 20 anions, which in oxides usually puts it 0.2 to 0.7 eV under the highest, and with nitrogen can put it further. Its conduction edge passes over up to as many empty levels that are spread over fewer than ten atoms.", "run_times": ["r²SCAN and HSE06 on the channel's crystal in our DFT code (8 atoms): 26 s on 16 vCPUs (Intel Xeon).", "melt, quench and vibrations of the glass with PET-MAD, 6 runs (126 atoms): 2,245 to 2,468 s each on 4 vCPUs (AMD EPYC).", "r²SCAN relaxation of the glass in our DFT code, 6 runs (126 atoms): 110 to 371 s each on 16 vCPUs (AMD EPYC).", "levels of the glass in our DFT code, once with HSE06 and twice with dielectric-dependent PBE0, 6 runs (126 atoms): 200 to 376 s each on 16 vCPUs (AMD EPYC, Intel Xeon).", "melt and quench of the insulator on the channel with PET-MAD, 10 runs (230 atoms): 702 to 1,488 s each on 16 vCPUs (AMD EPYC, Intel Xeon).", "r²SCAN relaxation of the stack in our DFT code, 10 runs (230 atoms): 87 to 315 s each on 16 vCPUs (AMD EPYC, Intel Xeon)."]}